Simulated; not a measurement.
{"formula": "VMoAs2", "space_group": "Pmc2_1", "property": "altermagnetism and spin splitting", "method": {"name": "r²SCAN", "program": "dft", "known_error": "Its classing of a given order agreed with a second analysis for all 137 antiferromagnets in our tests, so it is as sure as the calculated order and structure."}, "notes": ["The remaining notes are on the crystal's structure and ground state.", "r²SCAN can give a metal moments that are too large, or that the real one lacks, and can choose the wrong order."], "values": {"is_altermagnet": false, "largest_spin_moment_within_a_sphere_μB": 1.31, "best_other_order_less_best_altermagnet_meV_per_magnetic_atom": -44}, "structure": {"cell": {"a": 3.389, "b": 6.376, "c": 5.915}, "sites": [["V", "2a", 0, 0.0602, 0], ["Mo", "2b", 0.5, 0.4389, 0.0154], ["As", "2a", 0, 0.3171, 0.3104], ["As", "2b", 0.5, 0.1766, 0.7022]], "relaxed_in": "r²SCAN", "starting_structure": "a calculated one from the Materials Project"}, "ground_state": {"method": "r²SCAN", "program": "dft", "energy_above_hull_meV_per_atom": 36, "magnetic_order": "antiferromagnetic"}, "notes_on_the_results": {"notes": ["In the calculated order, spins are opposed in all of the V–V pairs at 3.06 Å and in all at 3.39 Å. The real crystal's pattern can be another.", "It isn't an altermagnet, since a translation takes one spin's atoms to the other's, which makes the two spins' bands the same at every k-point. Of the orders that were searched, the best altermagnet lies 44 meV per V higher. That compares the best order of each sort on the structure and k-points of the search's rougher runs, and so leaves out what each gains by relaxing."]}}